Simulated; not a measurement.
{"reaction": "Pt(dmap)2 + H2O → Pt(OH)(dmap) + Hdmap", "what": "Exchange of dmap in bis(1-dimethylamino-2-propoxo)platinum with H2O, in the gas", "ligands": {"dmap": "1-dimethylamino-2-propoxo", "OH": "hydroxo"}, "about": "Each species is calculated as one uncharged molecule in vacuum, in its lowest form found, whatever its form in a real solid, liquid or vapour. Molecules are chosen to fill series, and some have never been made.", "series": ["Exchange of dmap in M(dmap)2 with H2O, in the gas", "Exchange of X in PtX2 with H2O, in the gas"], "method": {"program": "The DFT code, in Gaussian basis sets, with all electrons and scalar relativity (X2C).", "structures": "Shapes, conformers and spins were searched with the learned potential OrbMol-v2. The lowest few of each spin were then relaxed in PBE0-D3(BJ), which also gave the harmonic vibrations. That used x2c-TZVPPall on C and H, and the energies' basis on other atoms.", "energies": "Single points on those structures, each with a search for lower electronic states, in x2c-TZVPPall (quadruple zeta from K on) with added diffuse functions, and with no counterpoise correction. Open shells are unrestricted, and so is a singlet where that lowers it. Each species has the spin that is lowest in ωB97M-V, which is the main method. ωB97M(2) is a double hybrid. Its second-order term can fail badly for a partly filled d shell, above all in the first row.", "CCSD(T)": "On restricted Hartree–Fock orbitals, in x2c-TZVPPall, plus MP2's change on going to x2c-QZVPPall with added diffuse functions. Hf to Hg instead have cc-pwCVTZ-PP and cc-pwCVQZ-PP, with core potentials. The valence is correlated, with any shells just under it, and the rest is frozen. It isn't extrapolated to a complete basis.", "thermal_terms": "An ideal gas at 1 bar, of rigid rotors with PBE0-D3(BJ)'s unscaled harmonic vibrations. The entropy of modes under about 100 cm⁻¹ is damped by Grimme's formula. Only one conformer counts, so entropies and free energies of floppy molecules are rough. All the methods share these terms, and the spin–orbit shift.", "charges_and_bond_orders": "Intrinsic charges and spin populations come from the DFT code's own form of intrinsic atomic orbitals, and bond orders are Wiberg–Mayer indices in similar orbitals.", "spin_orbit_coupling": "Its shift is that of self-consistent two-component PBE0, in a triple-zeta basis with spin–orbit core potentials on heavy atoms. A light degenerate radical has its first-order lowering instead, and a free F, Cl or Br atom has its hydride's shift plus that lowering (an atom's from the DFT code's built-in PBE atom)."}, "check_against_measurements": "This reaction counts as unchecked, as the check had too few cases like it. On 30 measured exchange enthalpies (nearly all the mean, per ligand, of replacing all of a centre's halides, methyls or hydrides with HF or water), ωB97M-V is off by a mean of 5 kJ/mol (11%), and passes the marks that were set beforehand.", "check_of_the_search": "Of 139 random reactions that were searched again, with 2.5 times the effort and other random starts, 0 of 263 species and 2 of 32 saddles came out over 4 kJ/mol lower. The largest fall in a barrier was 41 kJ/mol (13%). The reaction enthalpies moved by a mean of 0.1 kJ/mol (0.04%). That leaves out 1 whose repeat hadn't ended.", "products_less_reactants": {"enthalpy_at_298_K_kJ_per_mol": {"ωB97M-V": 191.3, "PBE0-D3(BJ)": 178.8, "r²SCAN-D4": 173.9, "ωB97M(2)": 201.7, "CCSD(T)": 201.5}, "agreement": "The 5 values agree on its sign. They span 28 kJ/mol, or 15% of ωB97M-V's.", "its_parts_kJ_per_mol": {"ωB97M-V electronic energy": 194.7, "spin–orbit shift": -4.5, "PBE0-D3(BJ) zero-point energy": 3.7, "heating to 298 K": -2.5}, "PBE0-D3(BJ)_entropy_at_298_K_J_per_mol_K": 77, "ωB97M-V_Gibbs_energy_at_1_bar_kJ_per_mol": {"298 K": 168, "500 K": 153, "700 K": 138}, "D3(BJ)_dispersion's_part_of_PBE0's_value_kJ_per_mol": 21.6}, "barrier": {"path": "One step, in the reactant's spin, in which one molecule of the co-reactant binds to the centre, and passes a hydrogen to the leaving ligand's donor atom. No other mechanism was searched, and one may be faster. Any complex of the two reactants isn't calculated here. Where a Lewis acid meets a base such as NH3 or H2O, the barrier from their complex can be higher by 100 kJ/mol or more.", "search": "It's the lowest found in 24 tries with the learned potential OrbMol-v2, refined in PBE0-D3(BJ). It was followed downhill to both sides in PBE0-D3(BJ) too.", "check_against_measurements": "This kind of step is unchecked, as the check had no such case. A check on 9 measured activation energies (of β-hydride elimination from alkyls of B, Al and Ga, and of the decay of SiH4, Si2H6 and GeH4) missed its marks, as only 5 gave a saddle in PBE0. With ωB97M-V added for such saddles, 9 of the same cases give one, and ωB97M-V is off by a mean of 10 kJ/mol (6.3%), and most on Si2H6, whose saddle lies under its products. Its changes between like molecules are 83% off, and too few are clear for a verdict.", "notes": ["In enthalpy the saddle lies below the separate products, so parting those takes more than this barrier."], "from_the_separate_reactants_to_the_saddle_without_tunnelling": {"enthalpy_at_298_K_kJ_per_mol": {"ωB97M-V": 88.6, "PBE0-D3(BJ)": 90.2, "r²SCAN-D4": 83.0, "ωB97M(2)": 95.6, "CCSD(T)": 101.8}, "agreement": "The 5 values agree on its sign. They span 19 kJ/mol, or 21% of ωB97M-V's.", "its_parts_kJ_per_mol": {"ωB97M-V electronic energy": 96.9, "spin–orbit shift": -1.9, "PBE0-D3(BJ) zero-point energy": -1.6, "heating to 298 K": -4.8}, "PBE0-D3(BJ)_entropy_at_298_K_J_per_mol_K": -151, "ωB97M-V_Gibbs_energy_at_1_bar_kJ_per_mol": {"298 K": 134, "500 K": 164, "700 K": 195}, "D3(BJ)_dispersion's_part_of_PBE0's_value_kJ_per_mol": -11.8}, "saddle_in_PBE0-D3(BJ)": {"imaginary_wavenumber_cm⁻¹": 569, "breaking": [{"bond": "O–H", "length_Å": 1.177, "order": 0.45}, {"bond": "Pt–O", "length_Å": 2.487, "order": 0.15}], "forming": [{"bond": "O–H", "length_Å": 1.207, "order": 0.41}, {"bond": "Pt–O", "length_Å": 2.487, "order": 0.16}], "moving_hydrogen's_intrinsic_charge_e": 0.35, "centre's_intrinsic_charge_e": 0.72, "atoms_Å": "Pt 0.000 0.000 0.000; O -0.975 -1.713 0.175; C -2.089 -1.578 0.998; C -2.505 -2.941 1.514; C -1.736 -0.639 2.134; N -1.176 0.614 1.565; C -0.379 1.321 2.575; C -2.263 1.490 1.104; H -2.941 -1.149 0.439; H -2.702 -3.604 0.671; H -1.703 -3.379 2.110; H -3.410 -2.880 2.123; H -2.585 -0.399 2.785; H -0.948 -1.103 2.730; H 0.452 0.690 2.880; H 0.028 2.229 2.136; H -1.002 1.572 3.441; H -2.876 0.964 0.378; H -1.834 2.365 0.624; H -2.882 1.794 1.956; O 2.144 1.201 0.384; C 3.033 0.723 -0.568; C 4.440 0.635 0.000; C 2.606 -0.655 -1.056; N 1.197 -0.712 -1.525; C 0.885 -2.109 -1.858; C 1.016 0.109 -2.736; H 3.063 1.402 -1.438; H 4.450 -0.030 0.866; H 5.158 0.266 -0.737; H 4.760 1.623 0.331; H 3.253 -1.003 -1.872; H 2.684 -1.358 -0.224; H 1.557 -2.455 -2.651; H -0.149 -2.179 -2.183; H 1.001 -2.726 -0.971; H 1.129 1.162 -2.494; H 0.008 -0.050 -3.113; H 1.743 -0.194 -3.498; O 0.416 2.341 -0.729; H 1.364 1.951 -0.151; H 0.060 3.112 -0.288"}}, "rates": {"method": "Transition-state theory for this one path, with no tunnelling or recrossing, for a free precursor molecule in 100 Pa of the co-reactant. It's capped where the step or its reverse would outrun the collisions of hard spheres 5 Å across. Where the two bind by over about 90 kJ/mol, most of the precursor can be held as their complex, and reacts more slowly than this. It's the forward rate alone, in the high-pressure limit, so a small molecule at a reactor's pressure can be far slower, and a surface far faster. The rates aren't checked against measurements, and an error of 10 kJ/mol changes one 8-fold at 300 °C. The methods share their entropies, whose error can be tenfold too, and isn't in the spread.", "200 °C": {"log10_of_the_rate_per_s": {"ωB97M-V": -10.5, "PBE0-D3(BJ)": -9.1, "r²SCAN-D4": -8.6, "ωB97M(2)": -11.6, "CCSD(T)": -11.6}, "spread_across_methods_in_powers_of_ten": 3.1, "in_ωB97M-V": {"set_by": "the products' parting", "ΔH_kJ_per_mol": 190, "log10_of_the_prefactor_of_exp(−ΔH/RT)_per_s": 10.5}}, "300 °C": {"log10_of_the_rate_per_s": {"ωB97M-V": -6.8, "PBE0-D3(BJ)": -6.1, "r²SCAN-D4": -5.4, "ωB97M(2)": -7.8, "CCSD(T)": -7.8}, "spread_across_methods_in_powers_of_ten": 2.4, "in_ωB97M-V": {"set_by": "the products' parting", "ΔH_kJ_per_mol": 190, "log10_of_the_prefactor_of_exp(−ΔH/RT)_per_s": 10.4}}, "400 °C": {"log10_of_the_rate_per_s": {"ωB97M-V": -4.6, "PBE0-D3(BJ)": -4.8, "r²SCAN-D4": -4.2, "ωB97M(2)": -5.2, "CCSD(T)": -5.7}, "spread_across_methods_in_powers_of_ten": 1.5, "in_ωB97M-V": {"set_by": "the saddle", "ΔH_kJ_per_mol": 90, "log10_of_the_prefactor_of_exp(−ΔH/RT)_per_s": 2.4}}}, "species": [{"species": "Pt(dmap)2", "name": "bis(1-dimethylamino-2-propoxo)platinum", "formula": "C10H24N2O2Pt", "spin": "singlet", "spins_tried": ["singlet", "triplet"], "starts_relaxed": {"by the learned potential": 38, "by DFT, until clearly higher": 2}, "in_PBE0-D3(BJ)": {"bonds_to_the_centre": [{"ligand": "dmap", "count": 2, "binds": "by 2 of its 2 possible donor atoms", "distances_Å": {"Pt–O": 2.001, "Pt–N": 2.047}, "sum_of_those_bonds'_orders": 0.91, "ligand's_intrinsic_charge_e": -0.34}], "angles_degrees": {"N–Pt–N": [179], "N–Pt–O": [85, 95], "O–Pt–O": [179]}, "centre's_charge_e": {"intrinsic": 0.67, "Bader": 0.77}, "dipole_moment_D": 0.53, "highest_filled_level_eV": -4.74, "orbital_gap_eV": 4.51, "zero_point_energy_kJ_per_mol": 912.3, "entropy_at_298_K_J_per_mol_K": 550, "strongest_harmonic_infrared_bands_[cm⁻¹,km/mol]": [[655, 127], [969, 116], [1178, 153], [2886, 178], [3028, 239]], "atoms_Å": "Pt 0.000 0.000 0.000; O -1.475 -1.321 -0.287; C -2.619 -0.909 0.381; C -3.583 -2.069 0.545; C -2.218 -0.343 1.735; N -1.154 0.678 1.548; C -0.358 0.842 2.771; C -1.735 1.980 1.186; H -3.144 -0.112 -0.181; H -3.825 -2.478 -0.436; H -3.118 -2.862 1.135; H -4.512 -1.762 1.031; H -3.055 0.095 2.293; H -1.784 -1.154 2.324; H 0.063 -0.121 3.053; H 0.456 1.534 2.563; H -0.986 1.223 3.584; H -2.345 1.873 0.293; H -0.923 2.676 0.983; H -2.354 2.356 2.010; O 1.493 1.296 0.311; C 2.295 1.376 -0.818; C 3.637 1.991 -0.470; C 2.472 -0.022 -1.391; N 1.139 -0.656 -1.570; C 1.246 -2.120 -1.572; C 0.518 -0.226 -2.831; H 1.826 2.010 -1.597; H 4.155 1.369 0.265; H 4.275 2.104 -1.350; H 3.481 2.975 -0.028; H 3.017 -0.039 -2.343; H 3.017 -0.621 -0.659; H 1.843 -2.455 -2.428; H 0.243 -2.539 -1.620; H 1.718 -2.444 -0.647; H 0.449 0.859 -2.856; H -0.484 -0.649 -2.885; H 1.118 -0.574 -3.681"}}, {"species": "H2O", "name": "water", "formula": "H2O", "smiles": "O", "spin": "singlet"}, {"species": "Pt(OH)(dmap)", "name": "(1-dimethylamino-2-propoxo)(hydroxo)platinum", "formula": "C5H13NO2Pt", "spin": "singlet", "spins_tried": ["singlet", "triplet"], "electronic_energies_of_other_low_spins_over_this_one_kJ_per_mol": {"triplet": {"ωB97M-V": 40.7, "PBE0-D3(BJ)": 35.4, "r²SCAN-D4": 28.5, "ωB97M(2)": 56.2}}, "starts_relaxed": {"by the learned potential": 66, "by DFT, until clearly higher": 3}, "in_PBE0-D3(BJ)": {"bonds_to_the_centre": [{"ligand": "OH", "count": 1, "distances_Å": {"Pt–O": 1.895}, "bond_order": 0.75, "relaxed_force_constant_N_per_m": 368, "ligand's_intrinsic_charge_e": -0.48}, {"ligand": "dmap", "count": 1, "binds": "by 2 of its 2 possible donor atoms", "distances_Å": {"Pt–O": 1.938, "Pt–N": 2.07}, "sum_of_those_bonds'_orders": 1.12, "ligand's_intrinsic_charge_e": -0.16}], "angles_degrees": {"N–Pt–O": [81, 157], "O–Pt–O": [122]}, "centre's_charge_e": {"intrinsic": 0.65, "Bader": 0.71}, "dipole_moment_D": 6.24, "highest_filled_level_eV": -5.86, "orbital_gap_eV": 4.2, "zero_point_energy_kJ_per_mol": 493.1, "entropy_at_298_K_J_per_mol_K": 437, "strongest_harmonic_infrared_bands_[cm⁻¹,km/mol]": [[648, 133], [877, 117], [2939, 59], [3027, 71], [3048, 72]], "atoms_Å": "Pt 0.000 0.000 0.000; O -1.668 0.400 0.806; H -2.396 0.250 0.197; O 0.979 1.313 -1.035; C 1.970 0.797 -1.870; C 2.856 1.931 -2.337; C 2.713 -0.229 -1.053; N 1.685 -1.117 -0.449; C 1.312 -2.177 -1.399; C 2.212 -1.740 0.771; H 1.528 0.309 -2.756; H 3.628 1.572 -3.021; H 2.253 2.675 -2.857; H 3.333 2.415 -1.482; H 3.226 0.284 -0.238; H 3.436 -0.828 -1.616; H 0.528 -2.789 -0.959; H 2.186 -2.800 -1.623; H 0.937 -1.732 -2.317; H 2.463 -0.964 1.490; H 1.447 -2.387 1.199; H 3.103 -2.333 0.537"}}, {"species": "Hdmap", "name": "1-dimethylamino-2-propanol", "formula": "C5H13NO", "smiles": "C[C@H](O)CN(C)C", "spin": "singlet"}], "run_times": ["search over shapes, conformers and spins, with the learned potential OrbMol-v2, 4 runs (3 to 39 atoms): 13 to 439 s each on 4 vCPUs (AMD EPYC).", "PBE0-D3(BJ) relaxations and vibrations, in the DFT code (39 atoms): 1,016 s on 16 vCPUs (AMD EPYC).", "single points in four functionals, with PBE0's charges and bond orders, in the DFT code, 2 runs (39 to 42 atoms): 467 to 1,059 s each on 16 vCPUs (AMD EPYC).", "PBE0-D3(BJ) relaxations and vibrations, in the DFT code (3 atoms): 7 s on 4 vCPUs (AMD EPYC).", "single points in four functionals, with PBE0's charges and bond orders, in the DFT code (3 atoms): 13 s on 4 vCPUs (AMD EPYC).", "PBE0-D3(BJ) relaxations and vibrations, in the DFT code, 2 runs (20 to 22 atoms): 37 to 1,742 s each on 8 vCPUs (AMD EPYC).", "single points in four functionals, with PBE0's charges and bond orders, in the DFT code, 3 runs (20 to 22 atoms): 79 to 984 s each on 8 vCPUs (AMD EPYC).", "PBE0 single points without and with spin–orbit coupling, in the DFT code, 2 runs (39 to 42 atoms): 49 to 76 s each on 16 vCPUs (AMD EPYC).", "CCSD(T) in a triple-zeta basis, and MP2 in a quadruple-zeta one, in the DFT code, 3 runs (22 to 42 atoms): 31 to 318 s each on one H200.", "PBE0 single points without and with spin–orbit coupling, in the DFT code, 2 runs (3 to 20 atoms): 3 to 7 s each on 4 vCPUs (AMD EPYC).", "CCSD(T) in a triple-zeta basis, and MP2 in a quadruple-zeta one, in the DFT code (3 atoms): 3 s on 4 vCPUs (AMD EPYC).", "PBE0 single points without and with spin–orbit coupling, in the DFT code (22 atoms): 43 s on 8 vCPUs (AMD EPYC).", "CCSD(T) in a triple-zeta basis, and MP2 in a quadruple-zeta one, in the DFT code (20 atoms): 149 s on 16 vCPUs (AMD EPYC).", "search for the saddle point, with the learned potential OrbMol-v2 (42 atoms): 1,876 s on 4 vCPUs (AMD EPYC).", "PBE0-D3(BJ) saddle search and vibrations, in the DFT code (42 atoms): 2,476 s on 16 vCPUs (AMD EPYC)."]}